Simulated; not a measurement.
{"formula": "Zr3Ni4Bi2Sb2", "space_group": "I-42m", "property": "relaxed structure and formation energy", "method": {"name": "r²SCAN", "program": "dft", "known_error": "On compounds other than oxides and halides in our tests, it missed measured formation enthalpies by 0.06 eV per atom and volumes by 1.6% on average. Its competing phases and elements may have used any of our builds. Put on one zero, their energies agreed within 0.13 meV per atom in nine of ten, but about one magnetic run in fifty ended in another state."}, "notes": ["A learned potential took the relaxation's first steps, and DFT finished it. No distortion of lower symmetry was looked for, except any that an order of spins or orbitals brings, so the crystal may be unstable against one.", "The values with spin–orbit coupling rest on a further run, with no atom moved. All the others leave it out. In our tests on four compounds of Pb, formation energies lay 0.12 eV per atom below measured enthalpies on average without the coupling, and 0.03 below with it.", "The hull is built from a list of measured and predicted phases of these elements, in the same method. Most of those were relaxed by a learned potential and then loosely by DFT, which in a few left the potential's cell as it was.", "In our tests the cohesive energies of 22 transition metals missed by 0.4 eV per atom on average, and a compound carries its elements' errors in proportion.", "Without spin–orbit coupling, which lowers free atoms of Tl, Pb, Bi and Po, the cohesive energy is too high.", "A label such as Zr1 counts that element's sites, in the structure's order."], "caution": "Some of these results are doubtful; see the notes after them.", "structure": {"cell": {"a": 6.155, "c": 12.026}, "sites": [["Zr", "2a", 0, 0, 0], ["Zr", "4d", 0, 0.5, 0.25], ["Ni", "8i", 0.2365, 0.2365, 0.1256], ["Bi", "4e", 0, 0, 0.2686], ["Sb", "4c", 0, 0.5, 0]], "relaxed_in": "r²SCAN", "before_relaxation": {"source": "a calculated one from the Open Quantum Materials Database", "space_group": "I-42m", "cell": {"a": 6.202, "c": 12.12}, "sites": [["Zr", "2a", 0, 0, 0], ["Zr", "4d", 0, 0.5, 0.25], ["Ni", "8i", 0.2372, 0.2372, 0.1246], ["Bi", "4e", 0, 0, 0.2688], ["Sb", "4c", 0, 0.5, 0]]}}, "values": {"formation_energy_eV_per_atom": -0.576, "energy_above_hull_meV_per_atom": 20, "cohesive_energy_eV_per_atom": 4.7, "band_gap_eV": 0.71, "gap_is_direct": false, "least_direct_gap_eV": 1.05, "density_g_per_cm3": 8.53, "volume_Å3_per_atom": 20.71, "magnetic_order": "none", "formation_energy_with_spin_orbit_eV_per_atom": -0.552, "band_gap_with_spin_orbit_eV": 0.66, "least_direct_gap_with_spin_orbit_eV": 0.95, "dimensions_of_bonding": 3, "is_polar": false, "nearest_neighbours_Å": {"Zr–Ni": 2.55, "Ni–Bi": 2.62, "Ni–Sb": 2.65}, "neighbours": {"Zr1": "4 Ni at 2.55 Å, 4 Sb at 3.08 Å and 2 Bi at 3.23 Å", "Zr2": "4 Ni at 2.64 Å, 2 Sb at 3.01 Å and 4 Bi at 3.09 Å", "Ni": "3 Zr (1 at 2.55 and 2 at 2.64 Å), 2 Bi at 2.62 and 2.68 Å and 2 Sb at 2.65 Å", "Bi": "4 Ni (2 at 2.62 and 2 at 2.68 Å) and 5 Zr (4 at 3.09 and 1 at 3.23 Å)", "Sb": "4 Ni at 2.65 Å and 4 Zr (2 at 3.01 and 2 at 3.08 Å)"}, "lowest_mixture_of_other_formulas": [{"formula": "Zr3Ni4Bi4", "space_group": "I-42m", "share_of_atoms": 0.5, "formation_energy_eV_per_atom": -0.445, "structure_is_from": "OQMD"}, {"formula": "Zr3Ni4Sb4", "space_group": "I-42m", "share_of_atoms": 0.5, "formation_energy_eV_per_atom": -0.731, "structure_is_from": "OQMD"}], "energy_above_that_mixture_meV_per_atom": 12}, "notes_on_the_results": {"notes": ["The formation energy is relative to ω-Zr (lower in r²SCAN than its usual form), ferromagnetic fcc Ni, rhombohedral Bi and rhombohedral Sb.", "The crystal lies 20 meV per atom above another structure of this formula, one from OQMD in space group I-42m too but with its atoms arranged differently. That structure has a formation energy of −0.596 eV per atom and 20.8 Å³ per atom, and is listed with 11 atoms in its primitive cell. On its own mesh of k-points, that structure's gap is 0.6 eV in r²SCAN (a full calculation, which looks between those k-points, may find it up to 1 eV narrower, or closed).", "No moments survive from a start with parallel spins.", "The band gap is indirect, from Γ to a point near k = (0.07, 0, 1). The least direct gap lies at a point near k = (0.34, 0, 1). Here k is in the reciprocal axes of the conventional cell.", "Spin–orbit coupling changes the gap by at most a third, and on average narrows the direct gaps by under a third of the least one, so the bands are taken not to be inverted by it.", "Without spin–orbit coupling, a narrow gap in r²SCAN of a compound of Sb, Te, Hg or Tl can be too wide as well as too narrow."]}, "run_times": {"relaxation_and_ground_state": ["The learned potential PET-OMat, first guess at the structure, which DFT may not use (11 atoms): 13 s on 4 vCPUs (AMD EPYC).", "r²SCAN single point, 4 runs (11 atoms): from 14 s (36 k-points, spin-polarised) to 19 s (200 k-points) on 4 vCPUs (AMD EPYC), summing to 63 s.", "r²SCAN relaxation (11 atoms, 75 k-points, 5 steps): 18 s on 4 vCPUs (AMD EPYC).", "r²SCAN single point with band energies, 3 runs (11 atoms, 5×5×5 k-mesh): from 19 s (bands at 21 k-points) to 31 s (bands at 70 k-points) on 4 vCPUs (AMD EPYC), summing to 72 s.", "r²SCAN+SOC single point with band energies, 2 runs (11 atoms, 75 k-points): 15 s (bands at 11 k-points) and 23 s (with a search for the band edges over many further k-points) on 16 vCPUs (AMD EPYC).", "Together these used 21 vCPU-minutes."]}}